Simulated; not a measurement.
{"formula": "La7Hf", "space_group": "Fm-3m", "property": "magnetic moments under pressure", "method": {"name": "r²SCAN, from cells of slightly less and more volume with the shape and atoms relaxed, at 0 K", "program": "dft", "known_error": "In our tests of r²SCAN on three strongly magnetic metals, the net moment's fall with pressure was within 12% of the measured one in two of them, but three times too small in YFe₂, and in 29 crystals whose d ln m/d ln V was 1 or more, another meta-GGA found no magnetic order in half, and typically differed by a factor of two in the rest."}, "notes": ["The values leave out spin–orbit coupling."], "caution": "The crystal's structure or ground state is in some doubt; see the notes after the results.", "structure": {"cell": {"a": 10.312}, "sites": [["La", "4a", 0, 0, 0], ["La", "24d", 0, 0.25, 0.25], ["Hf", "4b", 0.5, 0.5, 0.5]], "relaxed_in": "r²SCAN", "starting_structure": "a guess, made by putting other elements into a known structure and scaling its cell"}, "values": {"log_moment_slope_with_log_volume": 10.4, "hydrostatic_bulk_modulus_GPa": 27.7}, "ground_state": {"method": "r²SCAN", "program": "dft", "energy_above_hull_meV_per_atom": 133, "magnetic_order": "antiferromagnetic", "kind_of_order_is_decided_in_this_method": false}, "notes_on_the_results": {"notes": ["With 2% less and more volume (steps of 0.02 in ln V), and the shape and atoms relaxed, in the same magnetic order, the pressure changes by +0.57 and −0.54 GPa, which is a bulk modulus of 27.7 GPa.", "The integral of the spin density's size, which is 0.09 μB per atom, changes by −18.34% when squeezed and by +23.38% when stretched, so d ln m/d ln V is 10.43.", "The remaining notes are on the crystal's structure and ground state.", "The magnetic order is undecided, since the lowest states are too close to rank with confidence. Only some starts reach its moments, and DFT often gives such a metal moments that the real one lacks, so this one's may not be real."]}, "run_times": {"this_property": ["r²SCAN relaxation in a fixed cell, 5 runs (16 atoms, 196 k-points, spin-polarised, 1 step): 1.7 to 2.3 min each on 16 vCPUs (AMD EPYC), summing to 9.9 min."]}}